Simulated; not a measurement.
{"subject": "A step of wet etching: the Si–Si bond of SiH₂(OH)–SiF₃, attacked in water by HF, with 3 further water molecules", "context": "The cluster is a free molecule that stands for one site of silicon, with no lattice to hold it. The etchant is met in dilute HF. Clusters and etchants are crossed systematically, so this needn't be a workable etch, and one step's rate isn't a film's etch rate.", "cluster_smiles": "O[SiH2:1][Si:2](F)(F)F", "etchant_smiles": "[FH:3]", "numbered_atoms": "1 is the centre, 2 leaves it, and 3 or an atom like it attacks. Protons on N, O, S and halogens are free to move, so the names are of the starting forms.", "total_charge": 0, "method": {"search": "A learned potential (OrbMol-v2), with a correction for the solvent that we fitted to DFT, searched at random for the complexes, intermediates and saddles, with protons passing directly or by way of the other molecules. It kept only paths on which the named etchant breaks the named bond, though a water may bind the centre too, and which leave the cluster's other bonds whole. So an attack by another of the molecules, on another bond or on a capping group may be faster. Most of that search ran on a quicker network that we taught to copy the potential, which then refined the lowest. All structures are closed shells, so no path by way of radicals, or of the solid's own electrons and holes, was searched.", "structures_and_vibrations": "B3LYP-D4 in PySCF, in a C-PCM continuum of water with SMD's radii (but at least 2 Å for metals), then converged the lowest candidates, followed each saddle downhill to both its ends by relaxations in short steps, and gave the vibrations, by differences of its forces. Its basis is def2-SVP on H to F, and def2-TZVP on heavier atoms without the main groups' f functions, with diffuse functions on N, chalcogens and halogens. Every structure, vibration and energy here is from DFT or beyond. ", "energies": "Final energies are single points by PySCF, in the def2-TZVPD basis with density fitting, in SMD's continuum of water at 25 °C, with SMD18's radii for Br and I and at least 2 Å for each metal. Elements past Kr have def2's scalar-relativistic core potentials, and there is no other relativity, no spin–orbit coupling and no counterpoise correction. The second continuum is C-PCM, with 1.2 times the van der Waals radii (1.32 Å for H, and at least 2.4 Å for metals) and no surface tensions. The values in a vacuum are on the same structures. There most ions with two or more negative charges don't bind their last electrons, which only the basis holds in. CCSD(T) is a composite estimate of its basis limit in a vacuum, with ωB97M-V's solvation energy added: Hartree–Fock in quadruple zeta, MP2's correlation extrapolated from triple and quadruple zeta (both by PySCF), and Psi4's DLPNO-CCSD(T) less its local MP2 in triple zeta, with its normal cut-offs, but for a tight one on pairs and looser ones on triples. The bases are jun-cc-pV(n+d)Z for H, B to F and Al to Cl, cc-pwCVnZ for the d block, and aug-cc-pwCVnZ less its highest diffuse shell for the heavier p block, with core potentials from Cu on. The d block's outer cores and the heavier p block's d shells are correlated, and other cores are frozen. On 14 small reactions of ours, the local approximation was 0.014 eV (0.6% of their mean size) from canonical CCSD(T) on average, and at most 0.04 eV (3%), and bound every complex a little too weakly.", "charges_and_bond_orders": "Charges, Wiberg's bond orders (both in intrinsic atomic orbitals) and frontier levels are ωB97M-V's in SMD. Atoms are numbered by their lines in that point's own structure, and angles are in degrees.", "free_energies": "A free energy adds to each method's energy the zero-point and thermal terms of a rigid rotor and harmonic oscillator, with Grimme's free-rotor entropy for soft modes, at 1 mol/L. Each state is the lowest arrangement that was found for it, with no symmetry number or entropy of conformers, so values are for one bond. Changes of conformer and of hydrogen bonds, the moves of protons away from an intermediate's centre or within the reactants' and products' complexes, and a metal's uptake of water are all taken to be fast.", "barriers_and_rates": "The barrier is the largest rise in free energy along the path, from the separate reactants, their complex, or any intermediate that is reached before that rise's top. B3LYP-D4, with estimated thermal terms, judges which minima off the path are so reached. But where such a minimum seemed deep enough to raise the barrier, and its way in lay within about 30 kJ/mol of that top, ωB97M-V at 25 °C settles it for all methods. Every method's barrier is along the path that is lowest by ωB97M-V, which needn't be its own lowest. Rates are Eyring's, with no tunnelling or recrossing. The continuum is that of pure water at 25 °C at every temperature, which is a rough stand-in for a hot or concentrated bath, and its own entropy is counted in the energy. Bringing molecules together costs a gas's entropy here, so a barrier from the separate reactants probably grows too fast with temperature, by roughly 15 kJ/mol in 100 K, and these rates give no reliable activation energy."}, "known_errors": "These calculations missed their check against measurements, in every method. On 31 measured rates of molecules in water, ωB97M-V's barriers are 13 kJ/mol (17%) off on average, which is over a hundredfold in rate. It orders 49 of 53 clearly different pairs of molecules' rates rightly, but its differences are about as far off as the measured ones are large. Against 19 etch rates of Si, Ge and their compounds, each taken as one site's barrier, it's 27 kJ/mol (30%) off, and orders only 16 of 21 clear pairs rightly, so it doesn't predict selectivities. Its 22 activation energies are 30 kJ/mol (51%) too low on average. No molecule tested an oxidation, fluoride's attack on Si, or any bond of Si or Ge but Si–O, and nothing tested HfO₂, ZrO₂, a low-k film or any III–V compound but AlN. For Si–Si and Si–H bonds, ωB97M-V's barriers are 4 kJ/mol (5%) off on average against five etch rates of silicon, in baths with no oxidant. In our own tests, three new searches in place of the one, with an earlier and less thorough way of following them up, moved 102 barriers by 4 kJ/mol (6%) on average, 13 of them by over 10, and by at most 26. Converging and vibrating the structures again in a triple-zeta basis on every atom moved 21 smaller cases' barriers by 1.2 kJ/mol (1.4%) on average, and by at most 4. The forces leave out the grid's response. Adding it, on a finer grid, moved 34 structures' free energies by 0.3 kJ/mol on average (0.4% of a typical barrier), and by at most 3.", "separate_reactants": {"about": "The zero of every level is the cluster alone at 1 mol/L, and the etchant together with its waters at 1 mol/L, each in the continuum.", "cluster": {"centre": "Si2", "centre's_charge": 0.85, "centre's_neighbours": [{"atoms": "Si2–Si3", "group": "Si(F)(F)(F), which leaves", "length_ang": 2.35, "bond_order": 0.88, "charge": 1.65}, {"atoms": "Si2–O1", "group": "OH", "length_ang": 1.651, "bond_order": 0.76, "charge": -0.91, "hydrogen_bonds_accepted": 0, "angle_from_the_leaving_atom": 109}, {"atoms": "Si2–H8", "group": "H", "length_ang": 1.481, "bond_order": 0.91, "charge": -0.15, "angle_from_the_leaving_atom": 107}, {"atoms": "Si2–H9", "group": "H", "length_ang": 1.476, "bond_order": 0.93, "charge": -0.13, "angle_from_the_leaving_atom": 108}], "highest_filled_eV": -10.71, "lowest_empty_eV": 0.582}, "etchant_with_its_waters": {"molecules": "HF + 3 H₂O", "highest_filled_eV": -11.694}}, "mechanism": "associative: the centre takes a new group, and the bond breaks afterwards", "lowest_path_found": [{"point": "the reactants' complex", "molecules": "Si₂H₃OF₃ + HF + 3 H₂O", "free_energy_at_25_C_kJ_per_mol": {"ωB97M-V": 21.6, "PBE0-D3(BJ)": 16.1, "r²SCAN-D4": 15.4, "LC-ωPBE-D3(BJ)": 21.1, "CCSD(T)": 24.4, "ωB97M-V in C-PCM": 23.0}, "energy_without_thermal_terms_by_ωB97M-V_kJ_per_mol": -31.1, "centre": "Si2", "centre's_charge": 0.84, "centre's_neighbours": [{"atoms": "Si2–Si3", "group": "Si(F)(F)(F), which leaves", "length_ang": 2.352, "bond_order": 0.88, "charge": 1.64}, {"atoms": "Si2–O1", "group": "OH", "length_ang": 1.645, "bond_order": 0.77, "charge": -0.9, "hydrogen_bonds_accepted": 1, "angle_from_the_leaving_atom": 109}, {"atoms": "Si2–H12", "group": "H", "length_ang": 1.482, "bond_order": 0.91, "charge": -0.15, "angle_from_the_leaving_atom": 107}, {"atoms": "Si2–H13", "group": "H", "length_ang": 1.477, "bond_order": 0.93, "charge": -0.13, "angle_from_the_leaving_atom": 108}], "imaginary_modes_counted_as_real_per_cm": ["17i"]}, {"point": "saddle 1", "what": "Between the two ends of its descents, Si2–F7 forms, H14 moves from F7 to O8 and H15 moves from O8 to O9.", "unstable_mode_per_cm": "490i", "that_mode_mostly_changes": ["O9–H15", "O8–H15"], "free_energy_at_25_C_kJ_per_mol": {"ωB97M-V": 30.9, "PBE0-D3(BJ)": 33.8, "r²SCAN-D4": 25.8, "LC-ωPBE-D3(BJ)": 31.9, "CCSD(T)": 48.9, "ωB97M-V in C-PCM": 42.4}, "energy_without_thermal_terms_by_ωB97M-V_kJ_per_mol": -26.7, "centre": "Si2", "centre's_charge": 0.86, "centre's_neighbours": [{"atoms": "Si2–Si3", "group": "Si(F)(F)(F), which leaves", "length_ang": 2.345, "bond_order": 0.86, "charge": 1.58}, {"atoms": "Si2–O1", "group": "OH", "length_ang": 1.754, "bond_order": 0.56, "charge": -0.92, "hydrogen_bonds_accepted": 1, "angle_from_the_leaving_atom": 98}, {"atoms": "Si2–F7", "group": "F", "length_ang": 1.938, "bond_order": 0.3, "charge": -0.65, "hydrogen_bonds_accepted": 1, "angle_from_the_leaving_atom": 78}, {"atoms": "Si2–H12", "group": "H", "length_ang": 1.481, "bond_order": 0.91, "charge": -0.17, "angle_from_the_leaving_atom": 114}, {"atoms": "Si2–H13", "group": "H", "length_ang": 1.477, "bond_order": 0.91, "charge": -0.18, "angle_from_the_leaving_atom": 123}], "other_changing_bonds": [{"atoms": "F7–H14", "length_ang": 1.544, "bond_order": 0.14}, {"atoms": "O8–H15", "length_ang": 1.187, "bond_order": 0.44}, {"atoms": "O9–H15", "length_ang": 1.235, "bond_order": 0.39}]}, {"point": "intermediate 1", "what": "an adduct", "molecules": "Si₂H₃OF₄⁻ + H₃O⁺ + 2 H₂O", "free_energy_at_25_C_kJ_per_mol": {"ωB97M-V": 14.2, "PBE0-D3(BJ)": 18.4, "r²SCAN-D4": 16.7, "LC-ωPBE-D3(BJ)": 24.4, "CCSD(T)": 28.8, "ωB97M-V in C-PCM": 26.0}, "energy_without_thermal_terms_by_ωB97M-V_kJ_per_mol": -45.1, "centre": "Si2", "centre's_charge": 1.09, "centre's_neighbours": [{"atoms": "Si2–Si3", "group": "Si(F)(F)(F), which leaves", "length_ang": 2.52, "bond_order": 0.7, "charge": 1.4}, {"atoms": "Si2–O1", "group": "OH", "length_ang": 1.705, "bond_order": 0.64, "charge": -0.85, "hydrogen_bonds_accepted": 1, "angle_from_the_leaving_atom": 90}, {"atoms": "Si2–F7", "group": "F", "length_ang": 1.72, "bond_order": 0.44, "charge": -0.67, "hydrogen_bonds_accepted": 0, "angle_from_the_leaving_atom": 179}, {"atoms": "Si2–H12", "group": "H", "length_ang": 1.486, "bond_order": 0.84, "charge": -0.21, "angle_from_the_leaving_atom": 86}, {"atoms": "Si2–H13", "group": "H", "length_ang": 1.486, "bond_order": 0.84, "charge": -0.21, "angle_from_the_leaving_atom": 86}]}, {"point": "saddle 2", "what": "Between the two ends of its descents, Si2–Si3 breaks.", "unstable_mode_per_cm": "54i", "that_mode_mostly_changes": ["Si2–Si3"], "free_energy_at_25_C_kJ_per_mol": {"ωB97M-V": 28.2, "PBE0-D3(BJ)": 42.8, "r²SCAN-D4": 45.2, "LC-ωPBE-D3(BJ)": 51.9, "CCSD(T)": 50.2, "ωB97M-V in C-PCM": 40.5}, "energy_without_thermal_terms_by_ωB97M-V_kJ_per_mol": -32.0, "centre": "Si2", "centre's_charge": 1.35, "centre's_neighbours": [{"atoms": "Si2–Si3", "group": "Si(F)(F)(F), which leaves", "length_ang": 3.183, "bond_order": 0.28, "charge": 1.1}, {"atoms": "Si2–O1", "group": "OH", "length_ang": 1.668, "bond_order": 0.7, "charge": -0.86, "hydrogen_bonds_accepted": 1, "angle_from_the_leaving_atom": 83}, {"atoms": "Si2–F7", "group": "F", "length_ang": 1.65, "bond_order": 0.56, "charge": -0.62, "hydrogen_bonds_accepted": 0, "angle_from_the_leaving_atom": 175}, {"atoms": "Si2–H12", "group": "H", "length_ang": 1.467, "bond_order": 0.87, "charge": -0.19, "angle_from_the_leaving_atom": 77}, {"atoms": "Si2–H13", "group": "H", "length_ang": 1.467, "bond_order": 0.88, "charge": -0.18, "angle_from_the_leaving_atom": 74}]}, {"point": "intermediate 2", "what": "an intermediate with the bond broken and a new group on the centre", "molecules": "SiF₃⁻ + SiH₃OF + H₃O⁺ + 2 H₂O", "free_energy_at_25_C_kJ_per_mol": {"ωB97M-V": 15.1, "PBE0-D3(BJ)": 36.0, "r²SCAN-D4": 33.4, "LC-ωPBE-D3(BJ)": 47.2, "CCSD(T)": 38.6, "ωB97M-V in C-PCM": 28.1}, "energy_without_thermal_terms_by_ωB97M-V_kJ_per_mol": -44.9, "centre": "Si2", "centre's_charge": 1.46, "centre's_neighbours": [{"atoms": "Si2–Si3", "group": "Si(F)(F)(F), which leaves", "length_ang": 4.788, "bond_order": 0, "charge": 0.98}, {"atoms": "Si2–O1", "group": "OH", "length_ang": 1.642, "bond_order": 0.77, "charge": -0.88, "hydrogen_bonds_accepted": 1, "angle_from_the_leaving_atom": 51}, {"atoms": "Si2–F7", "group": "F", "length_ang": 1.623, "bond_order": 0.61, "charge": -0.59, "hydrogen_bonds_accepted": 0, "angle_from_the_leaving_atom": 80}, {"atoms": "Si2–H12", "group": "H", "length_ang": 1.473, "bond_order": 0.89, "charge": -0.19, "angle_from_the_leaving_atom": 81}, {"atoms": "Si2–H13", "group": "H", "length_ang": 1.47, "bond_order": 0.9, "charge": -0.18, "angle_from_the_leaving_atom": 158}]}, {"point": "saddle 3", "what": "Between the two ends of its descents, Si3–O1 forms and H11 moves from O1 to Si3.", "unstable_mode_per_cm": "1102i", "that_mode_mostly_changes": ["O1–H11", "Si3–H11"], "free_energy_at_25_C_kJ_per_mol": {"ωB97M-V": 15.6, "PBE0-D3(BJ)": 20.6, "r²SCAN-D4": 10.9, "LC-ωPBE-D3(BJ)": 32.5, "CCSD(T)": 30.5, "ωB97M-V in C-PCM": 24.8}, "energy_without_thermal_terms_by_ωB97M-V_kJ_per_mol": -26.3, "centre": "Si2", "centre's_charge": 1.44, "centre's_neighbours": [{"atoms": "Si2–Si3", "group": "Si(F)(F)(F), which leaves", "length_ang": 4.259, "bond_order": 0, "charge": 1.36}, {"atoms": "Si2–O1", "group": "OH", "length_ang": 1.614, "bond_order": 0.86, "charge": -0.95, "hydrogen_bonds_accepted": 1, "angle_from_the_leaving_atom": 31}, {"atoms": "Si2–F7", "group": "F", "length_ang": 1.634, "bond_order": 0.59, "charge": -0.61, "hydrogen_bonds_accepted": 0, "angle_from_the_leaving_atom": 107}, {"atoms": "Si2–H12", "group": "H", "length_ang": 1.478, "bond_order": 0.87, "charge": -0.21, "angle_from_the_leaving_atom": 84}, {"atoms": "Si2–H13", "group": "H", "length_ang": 1.477, "bond_order": 0.88, "charge": -0.2, "angle_from_the_leaving_atom": 138}], "other_changing_bonds": [{"atoms": "O1–Si3", "length_ang": 2.996, "bond_order": 0.16}, {"atoms": "O1–H11", "length_ang": 1.225, "bond_order": 0.35}, {"atoms": "Si3–H11", "length_ang": 1.791, "bond_order": 0.55}]}, {"point": "the products' complex", "molecules": "SiHF₃ + SiH₃OF + 3 H₂O", "free_energy_at_25_C_kJ_per_mol": {"ωB97M-V": -109.0, "PBE0-D3(BJ)": -85.9, "r²SCAN-D4": -103.6, "LC-ωPBE-D3(BJ)": -91.2, "CCSD(T)": -107.8, "ωB97M-V in C-PCM": -110.1}, "energy_without_thermal_terms_by_ωB97M-V_kJ_per_mol": -160.5, "centre": "Si2", "centre's_charge": 1.45, "centre's_neighbours": [{"atoms": "Si2–Si3", "group": "SiH(F)(F)(F), which leaves", "length_ang": 3.853, "bond_order": 0, "charge": 1.86}, {"atoms": "Si2–O1", "group": "OH", "length_ang": 1.631, "bond_order": 0.79, "charge": -0.9, "hydrogen_bonds_accepted": 1}, {"atoms": "Si2–F7", "group": "F", "length_ang": 1.625, "bond_order": 0.61, "charge": -0.59, "hydrogen_bonds_accepted": 0}, {"atoms": "Si2–H12", "group": "H", "length_ang": 1.471, "bond_order": 0.89, "charge": -0.19}, {"atoms": "Si2–H13", "group": "H", "length_ang": 1.475, "bond_order": 0.88, "charge": -0.19}]}], "barrier": {"at_25_C_kJ_per_mol": {"ωB97M-V": 30.9, "PBE0-D3(BJ)": 42.8, "r²SCAN-D4": 45.2, "LC-ωPBE-D3(BJ)": 51.9, "CCSD(T)": 50.2, "ωB97M-V in C-PCM": 42.4}, "range_over_the_methods_kJ_per_mol": 21.0, "that_range_as_percent_of_ωB97M-V's_barrier": 68, "by_ωB97M-V_it_runs": "from intermediate 3, a side well that is reached more easily than that top, to saddle 2", "its_parts_by_ωB97M-V_kJ_per_mol": {"energy_in_a_vacuum": 38.4, "the_continuum": -8.6, "zero_point_energy": -2.1, "thermal_enthalpy": -3.9, "minus_T_times_entropy": 7.1}, "the_same_rise_by_the_structures'_B3LYP-D4_kJ_per_mol": 26.8}, "rates": [{"celsius": 25, "barrier_by_ωB97M-V_kJ_per_mol": 30.9, "log10_of_the_rate_per_second_with_1_mol_per_L_of_etchant": {"ωB97M-V": 7.4, "PBE0-D3(BJ)": 5.3, "r²SCAN-D4": 4.9, "LC-ωPBE-D3(BJ)": 3.7, "CCSD(T)": 4.0, "ωB97M-V in C-PCM": 5.4}}, {"celsius": 80, "barrier_by_ωB97M-V_kJ_per_mol": 41.4, "log10_of_the_rate_per_second_with_1_mol_per_L_of_etchant": {"ωB97M-V": 6.8, "PBE0-D3(BJ)": 5.1, "r²SCAN-D4": 4.7, "LC-ωPBE-D3(BJ)": 3.7, "CCSD(T)": 4.0, "ωB97M-V in C-PCM": 5.0}}], "other_minima": [{"point": "intermediate 3", "what": "an adduct", "molecules": "Si₂H₄OF₄ + 3 H₂O", "free_energy_at_25_C_kJ_per_mol": {"ωB97M-V": -2.7, "PBE0-D3(BJ)": 3.7, "r²SCAN-D4": 1.7, "LC-ωPBE-D3(BJ)": 2.3, "CCSD(T)": 2.7, "ωB97M-V in C-PCM": -0.1}, "energy_without_thermal_terms_by_ωB97M-V_kJ_per_mol": -61.9, "centre": "Si2", "centre's_charge": 0.88, "centre's_neighbours": [{"atoms": "Si2–Si3", "group": "Si(F)(F)(F), which leaves", "length_ang": 2.342, "bond_order": 0.88, "charge": 1.61}, {"atoms": "Si2–O1", "group": "OH₂", "length_ang": 2.048, "bond_order": 0.32, "charge": -0.73, "hydrogen_bonds_accepted": 0, "angle_from_the_leaving_atom": 85}, {"atoms": "Si2–F7", "group": "F", "length_ang": 1.7, "bond_order": 0.47, "charge": -0.65, "hydrogen_bonds_accepted": 0, "angle_from_the_leaving_atom": 95}, {"atoms": "Si2–H12", "group": "H", "length_ang": 1.474, "bond_order": 0.91, "charge": -0.17, "angle_from_the_leaving_atom": 117}, {"atoms": "Si2–H13", "group": "H", "length_ang": 1.474, "bond_order": 0.91, "charge": -0.17, "angle_from_the_leaving_atom": 116}], "imaginary_modes_counted_as_real_per_cm": ["21i"]}], "net_reaction": {"about": "That bond's reaction with the neutral reagent, between separate molecules in the continuum with no explicit water, each at 1 mol/L but for water, which is pure. Against eight measured equilibria, ωB97M-V's net reactions are 28 kJ/mol (109%) too favourable for the four in which HF replaces a borate's OH, and 6 (47%) off on average for the rest. Against the NBS tables (Wagman et al., J. Phys. Chem. Ref. Data 11, Suppl. 2, 1982), ωB97M-V in SMD hydrates a lone HF 14 kJ/mol (43%) too weakly, and a water 4 kJ/mol (16%) too strongly, which by itself makes the side with HF too high.", "smiles": "F + O[SiH2][Si](F)(F)F >> F[SiH](F)F + O[SiH2]F", "free_energy_at_25_C_kJ_per_mol": {"ωB97M-V": -162.9, "PBE0-D3(BJ)": -142.1, "r²SCAN-D4": -159.0, "LC-ωPBE-D3(BJ)": -147.8, "CCSD(T)": -162.2, "ωB97M-V in C-PCM": -164.3}, "energy_without_thermal_terms_by_ωB97M-V_kJ_per_mol": -156.6}, "other_saddles_or_held_points": {"about": "These are the structures' own B3LYP-D4 energies, with no thermal terms, above the reactants' complex. None is on the paths above.", "list": [{"between": ["intermediate 3", "intermediate 1"], "is_a_saddle": true, "energy_kJ_per_mol": 11.8, "changing_bonds_ang": ["O–H 1.20", "O–H 1.22"]}, {"between": ["the reactants' complex", "intermediate 3"], "is_a_saddle": true, "energy_kJ_per_mol": 44.8, "changing_bonds_ang": ["Si–F 2.08", "F–H 1.23", "O–H 1.13"]}]}, "starts_in_the_search": 9566, "series": ["SiH₂(OH) bound to a substituted Si, in which what changes is the group that leaves", "SiH₂(OH)–SiF₃ with each etchant"], "structures_ang": {"the separate cluster": ["O 0.726 1.926 -0.126", "Si 1.017 0.336 0.210", "Si -0.917 -0.915 -0.255", "F -1.420 -0.778 -1.772", "F -0.752 -2.492 -0.010", "F -2.179 -0.480 0.635", "H 0.068 2.417 0.393", "H 1.367 0.093 1.629", "H 2.088 -0.108 -0.704"], "the reactants' complex": ["O 0.750 1.541 0.491", "Si -0.790 2.063 0.736", "Si -2.268 0.290 0.285", "F -3.818 0.663 0.469", "F -2.035 -0.995 1.216", "F -2.158 -0.274 -1.217", "F 0.922 -2.659 0.425", "O 1.374 0.583 -2.037", "O 1.634 -0.483 1.893", "O 0.386 -1.873 -1.776", "H 1.099 0.779 1.057", "H -1.047 2.497 2.129", "H -1.077 3.145 -0.229", "H 0.677 -2.319 -0.523", "H 2.331 0.608 -2.190", "H 1.239 0.992 -1.152", "H 1.366 -1.304 1.421", "H 1.214 -0.541 2.765", "H -0.574 -1.757 -1.867", "H 0.775 -0.956 -1.897"], "saddle 1": ["O 0.414 -0.733 -2.361", "Si 0.955 0.547 -1.290", "Si -1.148 1.452 -0.786", "F -1.627 1.289 0.748", "F -2.408 0.882 -1.623", "F -1.244 3.047 -1.032", "F 1.381 1.815 0.112", "O 1.198 0.579 2.336", "O -0.174 -1.391 2.024", "O -0.856 -2.184 -0.409", "H -0.092 -0.477 -3.148", "H 1.748 1.376 -2.226", "H 1.631 -0.428 -0.411", "H 1.316 1.104 1.480", "H 0.526 -0.382 2.149", "H 2.083 0.297 2.622", "H -1.013 -1.255 2.494", "H -0.415 -1.635 1.075", "H -0.458 -1.765 -1.213", "H -1.816 -2.138 -0.540"], "intermediate 1": ["O -0.852 1.139 -1.063", "Si -1.243 2.108 0.284", "Si 0.187 0.632 1.743", "F 1.795 0.388 1.445", "F 0.277 1.236 3.264", "F -0.256 -0.923 2.088", "F -2.223 3.128 -0.694", "O 0.224 -1.125 -1.606", "O -0.792 -2.818 0.036", "O 2.688 -0.934 -0.906", "H -1.264 1.453 -1.885", "H -0.343 3.218 0.690", "H -2.372 1.739 1.177", "H -0.199 -1.825 -0.986", "H 1.221 -1.060 -1.371", "H -0.761 -2.329 0.880", "H -1.733 -2.994 -0.124", "H -0.202 -0.223 -1.379", "H 2.625 -0.415 -0.082", "H 3.221 -0.393 -1.511"], "saddle 2": ["O -0.640 1.417 -1.212", "Si -1.615 2.021 0.000", "Si 0.497 0.591 1.904", "F 2.104 0.215 1.501", "F 0.815 1.053 3.480", "F 0.055 -1.008 2.273", "F -2.796 2.767 -0.877", "O 0.161 -1.047 -1.612", "O -0.954 -2.502 0.169", "O 2.613 -1.055 -0.897", "H -0.681 1.875 -2.069", "H -1.050 3.142 0.761", "H -2.342 0.963 0.709", "H -0.322 -1.645 -0.923", "H 1.164 -1.053 -1.370", "H -0.698 -2.061 1.005", "H -1.924 -2.463 0.142", "H -0.167 -0.104 -1.468", "H 2.589 -0.574 -0.044", "H 3.191 -0.532 -1.475"], "intermediate 2": ["O 0.981 -1.183 -0.945", "Si 0.354 -2.684 -1.170", "Si -1.729 1.588 -1.752", "F -2.140 0.415 -0.585", "F -0.244 0.830 -2.163", "F -1.012 2.652 -0.629", "F -0.934 -2.869 -0.200", "O -1.284 -0.001 1.989", "O 1.185 0.075 1.385", "O 1.447 2.474 0.581", "H 0.567 -0.424 -1.427", "H -0.134 -2.855 -2.549", "H 1.359 -3.660 -0.725", "H 0.582 2.650 0.153", "H 0.197 0.014 1.694", "H -1.582 -0.870 2.302", "H 1.334 1.061 1.103", "H 1.220 -0.459 0.538", "H 1.525 3.127 1.296", "H -1.693 0.117 1.105"], "saddle 3": ["O 1.387 -0.572 0.374", "Si 2.845 -1.204 0.657", "Si 0.002 0.299 -2.136", "F 0.454 0.304 -3.709", "F -0.524 1.861 -1.977", "F -1.467 -0.456 -2.255", "F 2.777 -2.835 0.578", "O -0.666 0.127 1.656", "O -2.555 -1.105 0.376", "O -0.877 2.581 0.844", "H 0.961 -0.266 -0.733", "H 3.822 -0.814 -0.382", "H 3.307 -0.905 2.028", "H -0.836 2.544 -0.130", "H 0.220 -0.193 1.216", "H -0.778 1.104 1.383", "H -2.587 -2.061 0.543", "H -2.340 -1.019 -0.572", "H -1.730 2.996 1.048", "H -1.417 -0.388 1.193"], "the products' complex": ["O 0.239 0.201 0.889", "Si 0.753 0.442 2.418", "Si 2.097 0.238 -1.187", "F 1.901 1.781 -0.853", "F 3.175 0.228 -2.371", "F 2.852 -0.469 0.025", "F 1.912 1.581 2.426", "O -1.655 1.534 -0.260", "O -0.828 -2.210 -0.119", "O -2.581 -0.654 -1.576", "H -0.493 0.778 0.480", "H 1.384 -0.795 2.903", "H -0.325 0.961 3.282", "H -1.301 2.195 -0.875", "H -2.033 0.813 -0.831", "H -1.264 -2.722 0.578", "H 0.900 -0.437 -1.645", "H -0.407 -1.455 0.344", "H -1.986 -1.296 -1.115", "H -2.340 -0.713 -2.513"], "intermediate 3": ["O 0.850 -0.387 -0.848", "Si -0.144 -2.133 -1.250", "Si -1.653 -1.431 0.398", "F -2.859 -2.448 0.710", "F -2.396 -0.045 0.047", "F -0.985 -1.161 1.837", "F -0.959 -3.588 -1.580", "O -0.407 1.999 -1.019", "O 0.317 2.176 1.691", "O 2.010 0.048 1.485", "H 0.407 0.486 -1.014", "H 1.114 -2.751 -0.794", "H -0.314 -1.539 -2.589", "H -1.364 1.905 -1.156", "H -0.119 2.671 -1.658", "H 0.692 3.045 1.897", "H 0.043 2.230 0.749", "H 1.350 -0.286 0.018", "H 2.932 0.340 1.412", "H 1.486 0.870 1.665"]}, "run_times": ["search by a learned potential (OrbMol-v2) plus a model of solvation, 2 runs (11 to 20 atoms): 238 to 1,152 s each on 16 vCPUs (AMD EPYC, Intel Xeon).", "convergence of saddles, with the descents to their ends, by B3LYP-D4 in C-PCM water, in PySCF, 6 runs (20 atoms): 378 to 643 s each on 8 vCPUs (AMD EPYC, Intel Xeon).", "relaxation of the lowest candidates by B3LYP-D4 in C-PCM water, in PySCF, 5 runs (20 atoms): 255 to 434 s each on 8 vCPUs (AMD EPYC, Intel Xeon).", "vibrations by B3LYP-D4 in C-PCM water, in PySCF, 8 runs (20 atoms): 221 to 462 s each on 16 vCPUs (AMD EPYC, Intel Xeon).", "def2-TZVPD single points in PySCF, in four functionals in SMD water, and in ωB97M-V also in C-PCM and a vacuum, 15 runs (2 to 20 atoms): 11 to 606 s each on 4 vCPUs (AMD EPYC, Intel Xeon).", "search by a learned potential (OrbMol-v2) plus a model of solvation, 4 runs (2 to 9 atoms): 11 to 172 s each on 4 vCPUs (AMD EPYC).", "relaxation of the lowest candidates by B3LYP-D4 in C-PCM water, in PySCF, 5 runs (2 to 11 atoms): 12 to 117 s each on 4 vCPUs (AMD EPYC, Intel Xeon).", "vibrations by B3LYP-D4 in C-PCM water, in PySCF, 5 runs (2 to 11 atoms): 7 to 118 s each on 4 vCPUs (AMD EPYC)."]}